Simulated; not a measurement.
{"formula": "K3Y2US6", "space_group": "C2/m", "property": "relaxed structure and formation energy", "method": {"name": "r²SCAN+rVV10", "program": "dft", "known_error": "On compounds of Pa to Cm in our tests, with or without rVV10, it missed over 50 measured formation enthalpies by 0.07 to 0.08 eV per atom and 147 volumes by 2.2% on average. Its competing phases and elements may have used any of our builds. Put on one zero, their energies agreed within 0.13 meV per atom in nine of ten, but about one magnetic run in fifty ended in another state."}, "notes": ["A learned potential took the relaxation's first steps, and DFT finished it. No distortion of lower symmetry was looked for, except any that an order of spins or orbitals brings, so the crystal may be unstable against one.", "The values with spin–orbit coupling rest on a further run, with no atom moved and the spins started along c. All the others leave it out. With Pa to Cm we haven't tested the coupling's effect on the formation energy against measurement, and it can differ much between functionals and between programs.", "The hull is built from a list of measured and predicted phases of these elements, in the same method. Most of those were relaxed by a learned potential and then loosely by DFT, which in a few left the potential's cell as it was.", "In our tests the cohesive energies of 22 transition metals missed by 0.4 eV per atom on average, and a compound carries its elements' errors in proportion.", "In our tests the cohesive energies of Th to Cm missed by up to 1 eV per atom.", "A label such as K1 counts that element's sites, in the structure's order.", "The formation energy is relative to bcc K, hcp Y (ferromagnetic in r²SCAN+rVV10, unlike the real metal; the moments lower that metal by about 40 meV per Y atom), α-U and orthorhombic S₈.", "Our list of phases has no other structure of this formula, so none was compared.", "A partly filled 5f shell has several states in r²SCAN, and a calculation can end in one that is up to 0.1 eV per atom above the lowest, with another gap and another ranking of the magnetic orders.", "The moments on uranium are the spins alone, without the orbital moment, which opposes the spin and is usually as large or larger. The real moments on uranium, and their order, may be quite different, or they may vanish.", "Uranium has no stable isotope, so this crystal is radioactive.", "With spin–orbit coupling a gap in r²SCAN+rVV10 is usually too narrow, so it needn't be nearer the real one than the gap without.", "r²SCAN+rVV10 can choose the wrong magnetic order, or give one to a crystal that really has none."], "caution": "Some of these results are doubtful; see the notes after them.", "values": {"formation_energy_eV_per_atom": -2.056, "energy_above_hull_meV_per_atom": 7, "cohesive_energy_eV_per_atom": 5.05, "band_gap_eV": 0.14, "gap_is_direct": false, "least_direct_gap_eV": 0.19, "density_g_per_cm3": 3.85, "volume_Å3_per_atom": 26.09, "magnetic_order": "ferromagnetic", "kind_of_order_is_decided_in_this_method": false, "net_moment_μB_per_formula_unit": 3.0, "formation_energy_with_spin_orbit_eV_per_atom": -2.046, "band_gap_with_spin_orbit_eV": 0.0, "dimensions_of_bonding": 3, "is_polar": false, "nearest_neighbours_Å": {"Y–S": 2.77, "U–S": 2.83, "K–S": 3.14}, "neighbours": {"K1": "6 S (2 at 3.14 and 4 at 3.19 Å) [KS₆ octahedron, angles 79 to 101°]", "K2": "6 S (2 at 3.15 and 4 at 3.19 Å) [KS₆ octahedron, angles 79 to 101°]", "Y": "6 S at 2.77 Å [YS₆ octahedron, angles 85 to 93°]", "U": "6 S at 2.83 Å [US₆ octahedron, angles 86 to 94°]", "S1": "2 Y at 2.77 Å, 1 U at 2.83 Å and 3 K (1 at 3.14 and 2 at 3.19 Å)", "S2": "2 Y at 2.77 Å, 1 U at 2.83 Å and 3 K (1 at 3.15 and 2 at 3.19 Å)"}, "lowest_mixture_of_other_formulas": [{"formula": "KYS2", "space_group": "R-3m", "share_of_atoms": 0.667, "formation_energy_eV_per_atom": -2.206, "structure_is_from": "the Materials Project"}, {"formula": "KUS2", "space_group": "R-3m", "share_of_atoms": 0.333, "formation_energy_eV_per_atom": -1.777, "structure_is_from": "Alexandria"}], "energy_above_that_mixture_meV_per_atom": 7}, "structure": {"cell": {"a": 7.049, "b": 12.209, "c": 7.646, "beta": 107.9}, "sites": [["K", "2a", 0, 0, 0], ["K", "4g", 0, 0.3339, 0], ["Y", "4h", 0, 0.1667, 0.5], ["U", "2d", 0, 0.5, 0.5], ["S", "4i", 0.2288, 0, 0.7061], ["S", "8j", 0.2387, 0.33, 0.7062]], "relaxed_in": "r²SCAN+rVV10", "before_relaxation": {"source": "a calculated one from the Alexandria database", "space_group": "C2/m", "cell": {"a": 7.044, "b": 12.205, "c": 7.745, "beta": 107.64}, "sites": [["K", "2a", 0, 0, 0], ["K", "4g", 0, 0.3325, 0], ["Y", "4h", 0, 0.1666, 0.5], ["U", "2d", 0, 0.5, 0.5], ["S", "4i", 0.2339, 0, 0.7031], ["S", "8j", 0.2345, 0.333, 0.7029]]}}, "notes_on_the_results": {"notes": ["Through its 6 S, Y shares edges with 3 Y and 3 U. Through its 6 S, U shares edges with 6 Y. That count leaves out K.", "The magnetic order is undecided, since the lowest states are too close to rank with confidence. The spins lie 7.0 Å or more apart and hardly couple, so they would be paramagnetic at all but the lowest temperatures.", "The gap depends on the order: in r²SCAN+rVV10 and on the same k-points, another state, with opposed spins and no net moment, has a gap that is 0.07 eV wider.", "The band gap is indirect, from a point near k = (0.67, 0, −0.54) to the zone-boundary point k = (0, 1, 0). Both edges of the gap belong to the majority spin. The least direct gap within one spin lies at the zone-boundary point k = (0, 1, 0). r²SCAN puts the filled 5f levels of uranium too high and the empty ones too low, so the real gap may be much wider than r²SCAN's. Here k is in the reciprocal axes of the conventional cell.", "With spin–orbit coupling any gap is at most 0.04 eV."]}, "run_times": {"relaxation_and_ground_state": ["The learned potential PET-OMat, first guess at the structure, which DFT may not use (12 atoms): 6 s on 4 vCPUs (AMD EPYC).", "r²SCAN+rVV10 single point (12 atoms, 40 k-points, spin-polarised): 83 s on 4 vCPUs (Intel Xeon).", "r²SCAN+rVV10 single point, 8 runs (spin-polarised): from 12 s (12 atoms, 63 k-points, light settings) to 2.6 min (24 atoms, 96 k-points) on 16 vCPUs, summing to 6.3 min.", "r²SCAN+rVV10 relaxation (12 atoms, 135 k-points, spin-polarised, 6 steps): 2.9 min on 16 vCPUs (Intel Xeon).", "r²SCAN+rVV10 single point (12 atoms, 63 k-points, light settings): 19 s on 4 vCPUs (Intel Xeon).", "r²SCAN+rVV10 single point, 3 runs (24 atoms, spin-polarised): from 26 s (32 k-points, light settings) to 75 s (96 k-points) on 16 vCPUs, summing to 2.6 min.", "r²SCAN+rVV10 single point with band energies, 4 runs (12 atoms, spin-polarised): from 32 s (36 k-points, bands at 15 k-points) to 1.7 min (192 k-points, bands at 151 k-points) on 16 vCPUs, summing to 3.9 min.", "r²SCAN+rVV10+SOC single point with band energies (12 atoms, 36 k-points, bands at 15 k-points): 4.9 min on 16 vCPUs (Intel Xeon).", "Together these used 5.6 vCPU-hours."]}}